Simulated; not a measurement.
{"formula": "ZnVP2O7", "space_group": "P-1", "property": "Bader charges", "method": {"name": "r²SCAN+U (U = 1 eV on V), with Bader's analysis of the density", "program": "our DFT code", "known_error": "In our tests on over 100 crystals, our DFT code's and VASP's mean charges of an element differed by 0.01 e in the median, and by about 0.3 e at most, in perchlorates, where our DFT code's match a calculation with all the electrons."}, "notes": ["Sites are numbered by element in the order of the structure's list, and are given only where an element's atoms differ by 0.05 e or more.", "A Bader charge is not an oxidation state: in a salt it's usually smaller, and in an alloy it also counts how the atoms share the space.", "Our own script averages the atoms' charges, and gives any maximum of the density on a bond between two like atoms of a non-metal or metalloid to those atoms.", "The remaining notes are on the crystal's structure and ground state.", "In our tests on oxides, the gap in r²SCAN with a U missed measured ones by 0.5 eV on average, and was about as often too wide as too narrow.", "r²SCAN+U can choose the wrong magnetic order, or give one to a crystal that really has none."], "caution": "The crystal's structure or ground state is in some doubt; see the notes after the results.", "values": {"mean_charges_e": {"Zn": 1.45, "V": 1.6, "P": 3.89, "O": -1.55}, "charges_of_unlike_sites_e": {"O1": -1.55, "O2": -1.63, "O3": -1.52, "O4": -1.53, "O5": -1.53, "O6": -1.56, "O7": -1.53}, "mean_basin_volumes_Å3": {"Zn": 10.1, "V": 10.7, "P": 2.7, "O": 13.9}}, "structure": {"cell": {"a": 5.581, "b": 6.454, "c": 7.316, "alpha": 81.7, "beta": 87.41, "gamma": 71.12}, "sites": [["Zn", "2i", 0.2471, 0.152, 0.207], ["V", "2i", 0.3372, 0.6629, 0.6507], ["P", "2i", 0.1823, 0.684, 0.0935], ["P", "2i", 0.2327, 0.1977, 0.6208], ["O", "2i", 0.0543, 0.2078, 0.4655], ["O", "2i", 0.0813, 0.2798, 0.7982], ["O", "2i", 0.1014, 0.6936, 0.8941], ["O", "2i", 0.2894, 0.8625, 0.1209], ["O", "2i", 0.3456, 0.449, 0.1685], ["O", "2i", 0.3895, 0.3507, 0.5706], ["O", "2i", 0.3998, 0.9604, 0.6831]], "relaxed_in": "r²SCAN+U (U = 1 eV on V)", "starting_structure": "a calculated one from the Alexandria database"}, "ground_state": {"method": "r²SCAN+U", "program": "our DFT code", "energy_above_hull_meV_per_atom": 20, "magnetic_order": "antiferromagnetic"}, "notes_on_the_results": {"notes": ["The remaining notes are on the crystal's structure and ground state.", "Another structure of this formula, one from the Materials Project in space group P2_1/c, lies 6 meV per atom below the crystal."]}, "run_times": {"this_property": ["Our DFT code, r²SCAN+U single point with Bader charges (22 atoms, 168 k-points, spin-polarised): 1.8 min on 16 vCPUs (Intel Xeon)."]}}